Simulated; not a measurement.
{"formula": "LiCeClF4", "space_group": "C2/m", "property": "Bader charges", "method": {"name": "r²SCAN, with Bader's analysis of the density", "program": "our DFT code", "known_error": "In our tests on over 100 crystals, our DFT code's and VASP's mean charges of an element differed by 0.01 e in the median, and by about 0.3 e at most, in perchlorates, where our DFT code's match a calculation with all the electrons."}, "notes": ["A Bader charge is not an oxidation state: in a salt it's usually smaller, and in an alloy it also counts how the atoms share the space.", "Our own script averages the atoms' charges, and gives any maximum of the density on a bond between two like atoms of a non-metal or metalloid to those atoms.", "The remaining notes are on the crystal's structure and ground state.", "The gap of a halide in r²SCAN is typically 25 to 35% too narrow, by our tests."], "values": {"mean_charges_e": {"Li": 0.92, "Ce": 2.58, "Cl": -0.57, "F": -0.73}, "mean_basin_volumes_Å3": {"Li": 3.1, "Ce": 15.3, "Cl": 31.2, "F": 16.3}}, "structure": {"cell": {"a": 10.286, "b": 7.105, "c": 6.9, "beta": 107.43}, "sites": [["Li", "4i", 0.1345, 0, 0.2829], ["Ce", "4i", 0.2664, 0, 0.8795], ["Cl", "4i", 0.4887, 0, 0.2288], ["F", "4i", 0.052, 0, 0.8031], ["F", "4i", 0.2115, 0, 0.558], ["F", "8j", 0.2041, 0.1875, 0.1413]], "relaxed_in": "r²SCAN", "starting_structure": "a calculated one from the Alexandria database"}, "ground_state": {"method": "r²SCAN", "program": "our DFT code", "energy_above_hull_meV_per_atom": 6, "magnetic_order": "none"}, "notes_on_the_results": {"notes": ["The basins leave out 5% of the cell, where the density is under 0.001 electrons per bohr³."]}, "run_times": {"this_property": ["Our DFT code, r²SCAN single point with Bader charges (14 atoms, 180 k-points): 30 s on 16 vCPUs (Intel Xeon)."]}}